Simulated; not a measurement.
{"material": "amorphous Al₀.₈Sm₀.₂O₁.₀₉N₀.₂₇ on GaN", "family": "amorphous insulators on GaN and silicon carbide", "design": {"channel": "GaN", "host": "Al", "guest": "Sm", "share": 0.2, "nitrogen": 0.2}, "what": "one cell of amorphous Al₀.₈Sm₀.₂O₁.₀₉N₀.₂₇", "formula": "Al40Sm10N14O54", "method": "Quenched from the melt with the learned potential PET-MAD, which also gave the vibrations, and relaxed with its cell in r²SCAN (our DFT code). The gap with vibrations is from one snapshot, so its difference from the gap at rest is noisy. A gap is at Γ. It passes over one filled level for every 20 anions, and up to as many empty ones that are spread over fewer than ten atoms. Our DFT code is version 0.2.0, and VASP is version 6.6.1, in our patched build r10. PET-MAD gives forces in two ways, as the gradient of its energy and by a quicker direct prediction, which needn't agree with it. This cell was quenched with the gradient, and the glasses in the method's own check against measurements with the direct forces. The optical permittivity is from r²SCAN in VASP.", "check_against_measurements": {"summary": "Barriers for holes were compared with 18 photoemission values from three groups, mostly of simple oxides on GaN. A change of insulator within one group's values was 0.63 eV off, against 1.03 eV for predicting no change, but among the metal oxides alone it was hardly better than predicting no change. Barriers for electrons failed the same check (1.6 eV off, no better than no change), and oxynitrides, the interface's own dipole and the other properties are unchecked.", "properties": {"barrier for holes": {"bar": "missed, with an error in a change of 0.63 eV, where 0.5 was allowed and predicting no change gives 1.03", "least_change_taken_as_resolved": "0.65 eV"}}, "failed": {"barrier for electrons": "an error in a change of 1.63 eV, against a bar of 0.50 and 1.60 for predicting no change"}}, "known_limit": "Against 12 measured cases on GaN and SiC, ten of this method's conduction edges were within about 0.8 eV, as often high as low. MgO's was about 3 eV too low, and that of an oxide of Al and Ti 1.5 eV too high. So a change in the barrier for electrons between insulators was no better than predicting none. Where our DFT code holds a lanthanide's 4f shell in the core, it uses pslibrary's PAW files with an added f projector. That projector was set by agreement with VASP, so a repeat in VASP isn't wholly independent.", "caveats": ["The learned potential treated Sm as Y. DFT has Sm with its 4f shell in the core, so the edges leave out any 4f levels.", "By our own rule, a cell is partly crystallised if its cations' strongest Bragg peak is over half a perfect crystal's. Glassy ones have 0.15 to 0.4 of it, and some lie between.", "The hybrid's gaps of these glasses can miss those of real films by about 2 eV either way. Silica's is 9.9 eV against a measured 8.9 (Afanas'ev and Stesmans, 2000), and MgO's barriers on GaN are 2.3 eV for holes and 0.1 for electrons, against a measured 1.2 and 2.8 (Supardan and colleagues, 2019)."], "quench_ps": 13.8, "partly_crystallised": false, "density_g_cm3": 4.207, "optical_permittivity_zz": 3.388, "gap_ev": {"r2scan": 3.599, "hse06": 4.475, "dielectric_dependent_pbe0": 5.596, "dielectric_dependent_pbe0_with_vibrations": 5.257}, "cations": {"Al": {"anions_around": 4.225, "median_bond_angstrom": 1.817}, "Sm": {"anions_around": 7.0, "median_bond_angstrom": 2.449}}, "largest_force_left_ev_angstrom": 0.028, "structure_from_learned_potential": {"lattice_angstrom": [[11.229, 0.0, 0.0], [0.0, 11.229, 0.0], [0.0, 0.0, 11.229]], "sites_fractional": [["Sm", 0.9362, 0.123, 0.6388], ["Al", 0.6373, 0.8742, 0.0477], ["Al", 0.0916, 0.9616, 0.022], ["Al", 0.5673, 0.029, 0.8583], ["Sm", 0.3312, 0.7759, 0.0947], ["O", 0.0961, 0.6709, 0.819], ["O", 0.8928, 0.3298, 0.5868], ["O", 0.4781, 0.1645, 0.3042], ["O", 0.6655, 0.1276, 0.9276], ["Al", 0.1664, 0.015, 0.4995], ["N", 0.8502, 0.5256, 0.4558], ["Al", 0.7527, 0.1144, 0.1662], ["O", 0.3066, 0.2185, 0.9965], ["N", 0.2477, 0.3898, 0.1697], ["Al", 0.5889, 0.2779, 0.2943], ["Al", 0.4351, 0.1063, 0.4411], ["O", 0.6925, 0.3783, 0.3614], ["Al", 0.6266, 0.4742, 0.7264], ["N", 0.6303, 0.8807, 0.8831], ["Al", 0.6151, 0.6278, 0.1416], ["O", 0.7118, 0.1639, 0.3079], ["N", 0.0251, 0.239, 0.3007], ["N", 0.3285, 0.6182, 0.2161], ["O", 0.6864, 0.2279, 0.5486], ["O", 0.3889, 0.9372, 0.1982], ["N", 0.3143, 0.9985, 0.4284], ["Al", 0.2405, 0.5475, 0.59], ["O", 0.3463, 0.7209, 0.9015], ["Al", 0.2427, 0.9843, 0.269], ["N", 0.4175, 0.2389, 0.5503], ["O", 0.5228, 0.4991, 0.1065], ["O", 0.754, 0.8469, 0.3375], ["Al", 0.8984, 0.3649, 0.7412], ["O", 0.2951, 0.613, 0.721], ["O", 0.0598, 0.283, 0.0223], ["O", 0.0326, 0.423, 0.7759], ["O", 0.8479, 0.2308, 0.0961], ["O", 0.1996, 0.8954, 0.6017], ["Al", 0.2903, 0.1182, 0.8797], ["Al", 0.3973, 0.469, 0.1979], ["O", 0.2356, 0.443, 0.9013], ["Sm", 0.0486, 0.7211, 0.3962], ["Sm", 0.4358, 0.1219, 0.1185], ["Al", 0.3377, 0.6536, 0.3726], ["Al", 0.2482, 0.2398, 0.5905], ["Sm", 0.0298, 0.4137, 0.4403], ["Al", 0.1752, 0.366, 0.7764], ["Al", 0.2337, 0.6037, 0.8746], ["Al", 0.5655, 0.93, 0.6087], ["O", 0.4361, 0.8294, 0.6454], ["O", 0.0192, 0.834, 0.9606], ["O", 0.9999, 0.4637, 0.1757], ["O", 0.9547, 0.9543, 0.7375], ["Al", 0.6565, 0.4101, 0.0922], ["O", 0.1891, 0.9983, 0.9008], ["N", 0.1141, 0.1489, 0.5671], ["Al", 0.8051, 0.8753, 0.4876], ["Al", 0.1952, 0.2621, 0.2775], ["O", 0.2204, 0.3952, 0.63], ["O", 0.2318, 0.7575, 0.4239], ["O", 0.1608, 0.6282, 0.0413], ["O", 0.9219, 0.7808, 0.5318], ["Al", 0.4184, 0.7052, 0.7569], ["Al", 0.7092, 0.1039, 0.4507], ["O", 0.9659, 0.0486, 0.9871], ["Al", 0.3847, 0.3818, 0.451], ["Al", 0.5564, 0.2156, 0.6395], ["N", 0.5618, 0.627, 0.7432], ["O", 0.2509, 0.1316, 0.2162], ["O", 0.8131, 0.7101, 0.8122], ["O", 0.9399, 0.7221, 0.22], ["Sm", 0.5644, 0.6445, 0.5203], ["O", 0.0884, 0.5849, 0.5605], ["Sm", 0.5552, 0.8872, 0.3074], ["O", 0.0879, 0.9762, 0.3626], ["Al", 0.2126, 0.3363, 0.0228], ["Al", 0.9743, 0.3086, 0.1631], ["N", 0.8639, 0.2306, 0.8216], ["Sm", 0.846, 0.9128, 0.8893], ["Sm", 0.9137, 0.6247, 0.6407], ["O", 0.6155, 0.6318, 0.3248], ["O", 0.6334, 0.4634, 0.573], ["Al", 0.1722, 0.5383, 0.187], ["O", 0.5471, 0.7721, 0.128], ["Al", 0.6546, 0.7253, 0.8385], ["Al", 0.9644, 0.0804, 0.3428], ["O", 0.1206, 0.5555, 0.3342], ["Al", 0.7543, 0.3793, 0.5087], ["N", 0.571, 0.014, 0.4701], ["Al", 0.9381, 0.1976, 0.9632], ["O", 0.6655, 0.6396, 0.9742], ["O", 0.4653, 0.389, 0.3158], ["O", 0.1714, 0.9041, 0.1429], ["O", 0.2392, 0.3185, 0.4186], ["Al", 0.8995, 0.5806, 0.1524], ["O", 0.4255, 0.046, 0.9151], ["O", 0.6284, 0.0081, 0.1362], ["Al", 0.8496, 0.8566, 0.2128], ["O", 0.7878, 0.8424, 0.0715], ["O", 0.9159, 0.5897, 0.9944], ["O", 0.8811, 0.0154, 0.2178], ["N", 0.3708, 0.5431, 0.4899], ["Al", 0.7868, 0.5574, 0.9125], ["O", 0.5638, 0.0632, 0.704], ["N", 0.8561, 0.0361, 0.4756], ["Al", 0.3289, 0.8527, 0.5098], ["O", 0.4459, 0.7715, 0.4206], ["O", 0.2422, 0.2197, 0.7666], ["Al", 0.7364, 0.5282, 0.3341], ["O", 0.5997, 0.3162, 0.7611], ["O", 0.6033, 0.2705, 0.1354], ["O", 0.6814, 0.8253, 0.5806], ["Al", 0.709, 0.2634, 0.8705], ["O", 0.7916, 0.4871, 0.7594], ["Sm", 0.1195, 0.8686, 0.7681], ["Al", 0.0346, 0.6814, 0.9621], ["O", 0.7177, 0.4046, 0.9491], ["N", 0.7501, 0.5264, 0.1697]]}, "structure_after_r2scan": {"lattice_angstrom": [[11.335, -0.242, -0.205], [-0.242, 10.913, 0.16], [-0.205, 0.16, 11.636]], "sites_fractional": [["Sm", 0.9527, 0.1316, 0.643], ["Al", 0.6456, 0.8884, 0.0502], ["Al", 0.0946, 0.9583, 0.0159], ["Al", 0.5464, 0.0274, 0.8551], ["Sm", 0.3351, 0.7772, 0.0797], ["O", 0.0887, 0.6478, 0.8237], ["O", 0.8889, 0.3516, 0.607], ["O", 0.4838, 0.1595, 0.2996], ["O", 0.5906, 0.1562, 0.9352], ["Al", 0.1677, 0.01, 0.488], ["N", 0.8631, 0.5228, 0.433], ["Al", 0.7621, 0.1226, 0.1851], ["O", 0.2933, 0.2152, 0.9798], ["N", 0.2449, 0.3928, 0.1596], ["Al", 0.5853, 0.2875, 0.2952], ["Al", 0.4361, 0.103, 0.4315], ["O", 0.6651, 0.3971, 0.3836], ["Al", 0.6408, 0.4819, 0.7345], ["N", 0.6298, 0.8905, 0.8908], ["Al", 0.6181, 0.6394, 0.1424], ["O", 0.7168, 0.1833, 0.3143], ["N", 0.0332, 0.2351, 0.2965], ["N", 0.3281, 0.6272, 0.2206], ["O", 0.6884, 0.2365, 0.5499], ["O", 0.4005, 0.9434, 0.1877], ["N", 0.3084, 0.9902, 0.4116], ["Al", 0.2382, 0.5591, 0.5751], ["O", 0.3457, 0.7122, 0.888], ["Al", 0.2662, 0.9876, 0.2502], ["N", 0.4226, 0.2355, 0.5386], ["O", 0.5138, 0.5132, 0.1056], ["O", 0.7703, 0.8468, 0.3468], ["Al", 0.8932, 0.3466, 0.7628], ["O", 0.2881, 0.6168, 0.7088], ["O", 0.0504, 0.2933, 0.0288], ["O", 0.0402, 0.309, 0.7783], ["O", 0.8466, 0.2352, 0.1021], ["O", 0.2166, 0.9079, 0.6023], ["Al", 0.2875, 0.1085, 0.8702], ["Al", 0.3922, 0.4782, 0.1942], ["O", 0.2285, 0.4344, 0.8857], ["Sm", 0.0403, 0.719, 0.4042], ["Sm", 0.4506, 0.1353, 0.1003], ["Al", 0.3225, 0.6427, 0.3754], ["Al", 0.2584, 0.2375, 0.5803], ["Sm", 0.044, 0.3963, 0.4467], ["Al", 0.1884, 0.3408, 0.7644], ["Al", 0.233, 0.5949, 0.8537], ["Al", 0.5731, 0.9322, 0.607], ["O", 0.4454, 0.823, 0.6369], ["O", 0.0232, 0.8249, 0.9556], ["O", 0.0039, 0.4723, 0.1863], ["O", 0.9557, 0.9528, 0.7351], ["Al", 0.643, 0.4253, 0.0858], ["O", 0.1748, 0.996, 0.8898], ["N", 0.1194, 0.15, 0.5472], ["Al", 0.8137, 0.8821, 0.493], ["Al", 0.1995, 0.2628, 0.2699], ["O", 0.2152, 0.3922, 0.6212], ["O", 0.2345, 0.7192, 0.4771], ["O", 0.1618, 0.6254, 0.048], ["O", 0.925, 0.784, 0.5432], ["Al", 0.4189, 0.7005, 0.7509], ["Al", 0.7109, 0.1149, 0.4532], ["O", 0.9713, 0.049, 0.9965], ["Al", 0.3896, 0.3785, 0.4406], ["Al", 0.5588, 0.2148, 0.633], ["N", 0.56, 0.6248, 0.7511], ["O", 0.2575, 0.1391, 0.2069], ["O", 0.7996, 0.7109, 0.8231], ["O", 0.9411, 0.725, 0.2236], ["Sm", 0.5601, 0.6478, 0.5185], ["O", 0.0778, 0.5716, 0.5664], ["Sm", 0.5625, 0.8821, 0.3052], ["O", 0.0643, 0.9524, 0.3804], ["Al", 0.2052, 0.3345, 0.017], ["Al", 0.9784, 0.3123, 0.1657], ["N", 0.8296, 0.2164, 0.845], ["Sm", 0.8498, 0.9137, 0.8885], ["Sm", 0.8944, 0.6024, 0.6261], ["O", 0.6198, 0.6485, 0.3174], ["O", 0.6872, 0.5008, 0.5928], ["Al", 0.1705, 0.54, 0.1896], ["O", 0.5501, 0.782, 0.1219], ["Al", 0.6458, 0.7285, 0.8519], ["Al", 0.9675, 0.0796, 0.3535], ["O", 0.1471, 0.5551, 0.3424], ["Al", 0.7601, 0.3896, 0.5109], ["N", 0.572, 0.0183, 0.4717], ["Al", 0.9285, 0.1986, 0.9732], ["O", 0.6662, 0.644, 0.9841], ["O", 0.4567, 0.3903, 0.3064], ["O", 0.1775, 0.9083, 0.1379], ["O", 0.2453, 0.3145, 0.4091], ["Al", 0.8977, 0.5832, 0.157], ["O", 0.4048, 0.0146, 0.9066], ["O", 0.6419, 0.0209, 0.1369], ["Al", 0.8543, 0.8605, 0.2205], ["O", 0.7902, 0.8481, 0.0823], ["O", 0.9138, 0.5862, 0.004], ["O", 0.8812, 0.0235, 0.23], ["N", 0.3783, 0.5344, 0.4919], ["Al", 0.7853, 0.5671, 0.9182], ["O", 0.5626, 0.061, 0.7041], ["N", 0.8567, 0.0504, 0.4794], ["Al", 0.3312, 0.8486, 0.5113], ["O", 0.4341, 0.7738, 0.4143], ["O", 0.2692, 0.2057, 0.7458], ["Al", 0.7337, 0.5365, 0.3304], ["O", 0.5993, 0.3224, 0.7469], ["O", 0.5987, 0.2856, 0.1435], ["O", 0.6877, 0.8321, 0.5797], ["Al", 0.6825, 0.268, 0.8771], ["O", 0.8113, 0.4816, 0.7857], ["Sm", 0.1171, 0.8554, 0.7558], ["Al", 0.0402, 0.6688, 0.9638], ["O", 0.6925, 0.414, 0.9464], ["N", 0.7453, 0.529, 0.1732]]}, "run_times": ["r²SCAN and HSE06 on the channel's crystal in our DFT code (4 atoms): 11 s on 16 vCPUs (Intel Xeon).", "melt and quench of the insulator on the channel with PET-MAD, 10 runs (306 atoms): 788 to 1,403 s each on 16 vCPUs (AMD EPYC, Intel Xeon).", "r²SCAN relaxation of the stack in our DFT code, 10 runs (396 atoms): 362 to 858 s each on 16 vCPUs (AMD EPYC, Intel Xeon).", "melt, quench and vibrations of the glass with PET-MAD, on its energy's gradient, 6 runs (118 atoms): 3,315 to 3,789 s each on 4 vCPUs (AMD EPYC).", "r²SCAN relaxation of the glass in our DFT code, 6 runs (118 atoms): 130 to 317 s each on 16 vCPUs (AMD EPYC, Intel Xeon).", "levels of the glass in our DFT code, once with HSE06 and twice with dielectric-dependent PBE0, 6 runs (118 atoms): 250 to 308 s each on 16 vCPUs (AMD EPYC, Intel Xeon)."]}